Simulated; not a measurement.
{"film": "amorphous In–Zn oxide (In:Zn = 1:3)", "defect": "two H in an oxygen vacancy", "method": "Plane-wave PAW DFT in VASP 6.6.1, with the potentials In_d, Ga_d_GW, Zn, O and H, at 450 eV, in a periodic amorphous cell of about 72 metal atoms, made self-consistent at the one k-point (¼, ¼, ¼). Each run begins with a rough one in PBEsol, which in a charged cell gives a BRMIX warning, as it starts from neutral atoms. Every run is a single point at a structure that r²SCAN relaxed in our DFT code, in a cell that a learned potential had quenched. A defect's structure is a minimum from a search about one site. It needn't be the lowest there, nor its charge the stable one. The cell has one defect for about 100 O, and a uniform background cancels any charge. Its O are matched to the perfect film's by the least movement, which also names any vacant site, and a distance from the defect is from the nearest of that site and its H. r²SCAN and LAK are meta-GGAs, and HSE06 is a screened hybrid. A quadrupole coupling, as NMR sees it, is C_Q = eQV_zz/h, where V_zz is the largest principal value in size of the electric field gradient at the nucleus, with the atoms at rest and no spin. η is that tensor's asymmetry, from 0 to 1, and near 1 the sign of C_Q means little. Q is 2.85783 for ²H, −25.58 for ¹⁷O, 772 for ¹¹⁵In, 107 for ⁷¹Ga and 122 for ⁶⁷Zn, in mb (Pyykkö, Mol. Phys. 116, 1328, 2018), the last good to 8%. The cores are frozen, so their polarisation is left out. The atoms described are any H, any hydroxyl's O, the nearest metal to any H on metal and, where electrons are trapped, the nearby metal or pair of metals whose spheres gain most s electrons in r²SCAN. Beside an H, those must also match the metals that hold the electrons in our DFT code. If that leaves no O or no metal, the most changed one is added, which is that within 4 Å whose 1s level the defect moves most, up or down. In, Ga and Zn count as bonded to O within 2.65, 2.35 and 2.5 Å, and to H within 2.45, 2.2 and 2.25, and H to O within 1.3.", "film's_making": "The film is modelled by 7 cubic, periodic and stoichiometric cells of 153 atoms, with no surface and no hydrogen of their own. A learned potential cooled each from a melt, at 30 K/ps from 1,900 to 700 K, at no pressure. Most compositions were cooled more slowly, but those like this one then tend to crystallise. 3 more of this film's cells were dropped for beginning to crystallise. r²SCAN relaxed the cells to zero pressure, though a cube keeps a shear stress of about 1 GPa, and aged them: it put a vacancy (neutral, and +2) or a proton at each O, or a hydride beside each metal atom, relaxed, undid that and relaxed again, and kept any form that was over 0.04 eV lower with no O–O or metal–metal bond. A wider search can still find lower ones. A sputtered or ALD film isn't made so, and its structure may differ.", "known_errors": "Against PySCF's r²SCAN with all electrons in 11 small molecules, the gradients at In, Ga and Zn were on average 10 to 12% too small with the usual potentials, and 2 to 4% with semicore ones, which free the next s and p shells. With either they were about 4% too small at O, and 3% too large at H. In four cells of amorphous InGaZnO₄, semicore potentials raised In's by 10%, Ga's by 9% and Zn's by 4%. No value here is corrected for that. In five defects' cells with the usual potentials, a cutoff of 600 eV or four k-points moved an element's in r²SCAN by under 1% on average. No larger cell was tried, and no second code has repeated a film.", "lab_check": "Against seven measured couplings of Zn, Ga and O in crystalline oxides and hydroxides, r²SCAN's median miss was 20%, which misses our bar of 15%, LAK's 20% and HSE06's 18%. r²SCAN's were 20 to 26% too small at three Ga, 43% at the one Zn, and up to 17% too large at three O. With semicore potentials, which we tried afterwards, its median miss was 18%. We found none at In or H, or in a film.", "series": "Quadrupole couplings: pairs of H in oxygen vacancies in amorphous In–Zn oxide (In:Zn = 1:3)", "cell": {"name": "cell 7, site 131", "atoms_with_no_defect": "In18 Zn54 O81", "side_Å": 12.42, "film's_density_g/cm³": 6.03}, "charge": "+2", "hydrogen_is": "one H on metal and a hydroxyl", "metals_about_the_vacant_site_in_the_perfect_film": "InZn3", "atoms_within_4_Å_of_the_defect_or_described_below,_by_their_numbers_in_this_cell,_xyz_in_Å": "the vacant site: 0.58 -0.11 0.28; H 152: 0.00 0.00 0.00; H 153: 0.68 -0.36 2.82; O 86: 1.16 -0.94 2.21; In 13: -0.43 -1.60 0.74; Zn 53: -0.46 1.69 0.84; Zn 40: 1.29 -0.37 -1.74; O 81: 2.41 0.69 -0.56; Zn 65: 2.70 0.14 1.23; O 150: -1.09 1.15 2.60; Zn 60: -1.63 -0.54 3.58; O 140: -0.38 -1.27 4.90; O 103: -1.55 2.01 -0.73; In 15: 2.63 -2.23 3.25; O 73: -2.25 -1.53 -0.44; O 122: -1.58 -2.14 2.41; O 127: 2.81 -0.82 4.76; In 1: 1.20 0.06 5.72; Zn 35: 1.83 2.37 3.23; O 115: 1.15 2.79 0.81; O 131: 0.41 -2.12 -2.12; Zn 42: -2.80 0.40 -1.11; O 137: 0.69 1.31 -2.67; O 74: 0.82 2.02 4.81; O 106: 3.27 1.59 2.35; In 6: 1.68 2.62 -1.21; In 11: -0.52 -3.32 3.84; Zn 58: -1.55 -2.07 -2.24; O 112: 0.25 -3.53 0.40; O 111: 3.63 -1.55 1.37; Zn 43: -0.93 2.59 3.99; O 101: -2.18 -0.31 -2.92; O 90: 1.47 -3.59 4.59; O 125: 2.92 -0.92 -2.72; O 96: -3.70 1.03 0.65; Zn 50: -0.71 0.56 -3.82; Zn 71: 4.14 0.32 -1.42", "nuclei": [{"nucleus": "²H of atom 152", "is": "an H on metal", "neighbours_(and_how_many_O_each_metal_has)": "In at 1.81 Å (4 O), Zn at 1.94 Å (3 O), Zn at 2.20 Å (4 O); nearest O at 2.57 and 2.64 Å", "C_Q_MHz": {"r²SCAN": 0.045, "LAK": 0.047, "HSE06": 0.045}, "η": {"r²SCAN": 0.52, "LAK": 0.51, "HSE06": 0.58}}, {"nucleus": "²H of atom 153", "is": "a hydroxyl's H", "neighbours_(and_how_many_O_each_metal_has)": "nearest O at 0.969 and 2.34 Å; its O has Zn at 2.12 Å (4 O), In at 2.21 Å (6 O), In at 2.27 Å (4 O)", "C_Q_MHz": {"r²SCAN": 0.291, "LAK": 0.291, "HSE06": 0.293}, "η": {"r²SCAN": 0.03, "LAK": 0.03, "HSE06": 0.03}}, {"nucleus": "¹⁷O of atom 86", "is": "a hydroxyl's O", "neighbours_(and_how_many_O_each_metal_has)": "Zn at 2.12 Å (4 O), In at 2.21 Å (6 O), In at 2.27 Å (4 O); H at 0.969 Å", "from_the_defect_Å": 0.97, "in_the_perfect_film": "In at 2.03 Å (6 O), In at 2.07 Å (5 O), In at 2.10 Å (6 O)", "moved_from_there_Å": 1.18, "in_the_perfect_film_in_r²SCAN": {"C_Q_MHz": 3.87, "η": 0.36}, "C_Q_MHz": {"r²SCAN": -6.29, "LAK": -6.64, "HSE06": -6.29}, "η": {"r²SCAN": 0.08, "LAK": 0.06, "HSE06": 0.11}}, {"nucleus": "¹¹⁵In of atom 13", "is": "the nearest metal to an H on metal", "neighbours": "O at 2.08, 2.10, 2.17 and 2.27 Å; H at 1.81 Å; nearest metal Zn at 3.22 Å", "from_the_defect_Å": 1.81, "in_the_perfect_film": "O at 2.06, 2.07, 2.09, 2.16 and 2.19 Å; nearest metal Zn at 3.17 Å", "moved_from_there_Å": 0.25, "in_the_perfect_film_in_r²SCAN": {"C_Q_MHz": 178, "η": 0.11}, "C_Q_MHz": {"r²SCAN": -258, "LAK": -260, "HSE06": -272}, "η": {"r²SCAN": 0.12, "LAK": 0.13, "HSE06": 0.12}}], "other_atoms_within_4_Å": {"columns": "the atom (and its neighbours), its distance from the defect in Å, C_Q in MHz in the perfect film in r²SCAN, the same here in r²SCAN, LAK and HSE06, and η here in r²SCAN", "rows": ["Zn 53 (3 O and 1 H, was 4 O) 1.94 -6.6 34.0 34.5 34.5 0.20", "Zn 40 (4 O and 1 H, was 5 O) 2.16 17.3 -17.5 -17.8 -18.2 0.73", "O 81 (InZn3) 2.17 -3.84 -1.99 -1.93 -2.09 0.35", "Zn 65 (4 O) 2.34 17.7 28.7 29.5 29.4 0.04", "O 150 (Zn4) 2.34 -1.57 -2.05 -1.96 -2.10 0.69", "Zn 60 (4 O) 2.43 11.8 -18.4 -18.6 -19.2 0.50", "O 140 (In3Zn) 2.50 4.10 3.13 2.91 3.29 0.56", "O 103 (InZn3) 2.64 -1.75 -1.75 -1.66 -1.76 0.77", "In 15 (6 O) 2.73 205 -182 -182 -193 0.39", "O 73 (In2Zn2) 2.76 1.76 -2.38 -2.19 -2.56 0.69", "O 122 (In2Zn, was In3Zn) 2.91 -2.12 -2.41 -2.26 -2.57 0.57", "O 127 (In3) 2.91 4.55 4.70 4.23 5.06 0.68", "In 1 (5 O) 2.98 -106 84 83 87 0.90", "Zn 35 (3 O, was 4 O) 3.00 39.2 42.2 42.8 43.1 0.64", "O 115 (InZn2, was InZn3) 3.00 4.27 4.37 4.16 4.54 0.30", "O 131 (Zn4) 3.02 1.91 2.14 2.03 2.20 0.58", "Zn 42 (5 O) 3.04 11.5 -14.9 -15.3 -15.2 0.60", "O 137 (InZn3, was InZn4) 3.06 1.99 2.94 2.80 3.05 0.17", "O 74 (In2Zn2) 3.11 -2.43 -2.76 -2.59 -2.97 0.82", "O 106 (Zn4) 3.28 1.66 1.32 1.23 1.37 0.73", "In 6 (5 O) 3.29 351 290 286 306 0.70", "In 11 (5 O, was 6 O) 3.35 -178 117 116 124 0.68", "Zn 58 (4 O) 3.42 17.0 15.2 15.6 15.7 0.42", "O 112 (InZn3) 3.44 2.16 -2.85 -2.70 -3.06 0.57", "O 111 (InZn3) 3.50 -2.21 2.10 1.94 2.22 0.72", "Zn 43 (4 O) 3.56 10.2 12.8 13.0 12.9 0.53", "O 101 (Zn4) 3.66 1.81 1.48 1.44 1.50 0.51", "O 90 (In3, was In3Zn) 3.76 4.17 5.83 5.41 6.14 0.75", "O 125 (Zn4) 3.89 3.73 3.49 3.31 3.62 0.14", "O 96 (In2Zn2, was InZn2) 3.90 -2.30 -1.93 -1.81 -1.90 0.42", "Zn 50 (4 O) 3.93 17.3 16.2 16.5 16.5 0.41", "Zn 71 (5 O, was 4 O) 3.96 -22.9 -20.2 -20.6 -20.7 0.76"]}, "run_times": ["r²SCAN ground state, with core levels and field gradients, in VASP, 2 runs (153 to 154 atoms): 355 to 544 s each on 16 vCPUs (AMD EPYC, Intel Xeon).", "LAK ground state, with core levels and field gradients, in VASP (154 atoms): 556 s on 16 vCPUs (AMD EPYC).", "HSE06 ground state, with core levels and field gradients, in VASP (154 atoms): 1,845 s on 16 vCPUs (AMD EPYC)."]}